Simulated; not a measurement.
{"series": "abstraction by a radical, as the site's atoms change (reaction: H(g) + Cl* → HCl(g); crystal: Ge; face: (001)-2×1; cover of the other sites: Cl)", "what_changes": "the site's atoms", "about": "These values are gathered from the members' own records, and the series may have further members that aren't given here. A pair of members is compared in the methods that have both. The methods disagree on it if two put it in opposite orders, each by more than any stated margin, and it's otherwise too close to tell if one is within that margin. Signs are counted likewise. A percentage is null where the mean size is within the margin. Agreement between methods doesn't show that they're right.", "quantities": [{"quantity": "the barrier from the lowest earlier minimum on the surface to the saddle, in eV", "methods_and_checks": ["Plane-wave PAW DFT on slabs in the DFT code, with no zero-point terms. A learned potential proposed the structures, r²SCAN+rVV10 converged them, and any other method is a single point on those. This sort of step missed our check against measurements. Against 3 measured activation energies for an H atom to take hydrogen from silicon or diamond, with zero-point terms added and the lowest of our mechanisms for each, r²SCAN+rVV10 was off by 0.15 eV on average (131% of their mean size), and too low in each. Most of that error is diamond's, as silicon has almost no barrier. RPBE has no dispersion term, so can put a state that dispersion binds, as it does a large adsorbed molecule, far too high. The methods' agreement is therefore also counted without it. A value “on a cluster” is a hybrid's on the slab, corrected to the named method on a cluster that is cut from it, and so isn't independent of that hybrid's."], "members": [{"member": "at a surface Ge atom", "r²SCAN+rVV10": 0.08, "CCSD(T) on a cluster": 0.22, "HSE06-D3(BJ)": 0.14, "rev-vdW-DF2": 0.02, "RPBE": 0.04, "ωB97M-V on a cluster": 0.24}, {"member": "at a surface Sn atom next to Ge", "r²SCAN+rVV10": 0.05, "CCSD(T) on a cluster": 0.15, "HSE06-D3(BJ)": 0.1, "rev-vdW-DF2": 0.01, "RPBE": 0.03, "ωB97M-V on a cluster": 0.18}], "agreement": {"margin": 0.03, "all methods but CCSD(T) on a cluster and RPBE and ωB97M-V on a cluster": {"on_each_member's_sign": {"agree": 0, "disagree": 0, "too_close_to_tell": 2}, "on_each_pair's_order": {"agree": 0, "disagree": 0, "too_close_to_tell": 1}}, "all methods": {"on_each_member's_sign": {"agree": 0, "disagree": 0, "too_close_to_tell": 2}, "on_each_pair's_order": {"agree": 0, "disagree": 0, "too_close_to_tell": 1}}, "HSE06-D3(BJ) against r²SCAN+rVV10": {"on_each_member's_sign": {"agree": 2, "disagree": 0}, "on_each_pair's_order": {"agree": 0, "disagree": 0, "too_close_to_tell": 1}, "mean_difference": 0.055, "mean_absolute_difference_as_percent_of_the_mean_size": 84.6, "mean_absolute_difference_in_changes_between_members_as_percent_of_their_mean_size": null}, "rev-vdW-DF2 against r²SCAN+rVV10": {"on_each_member's_sign": {"agree": 0, "disagree": 0, "too_close_to_tell": 2}, "on_each_pair's_order": {"agree": 0, "disagree": 0, "too_close_to_tell": 1}, "mean_difference": -0.05, "mean_absolute_difference_as_percent_of_the_mean_size": 76.9, "mean_absolute_difference_in_changes_between_members_as_percent_of_their_mean_size": null}, "CCSD(T) on a cluster against r²SCAN+rVV10": {"on_each_member's_sign": {"agree": 2, "disagree": 0}, "on_each_pair's_order": {"agree": 0, "disagree": 0, "too_close_to_tell": 1}, "mean_difference": 0.12, "mean_absolute_difference_as_percent_of_the_mean_size": 184.6, "mean_absolute_difference_in_changes_between_members_as_percent_of_their_mean_size": null}, "RPBE against r²SCAN+rVV10": {"on_each_member's_sign": {"agree": 1, "disagree": 0, "too_close_to_tell": 1}, "on_each_pair's_order": {"agree": 0, "disagree": 0, "too_close_to_tell": 1}, "mean_difference": -0.03, "mean_absolute_difference_as_percent_of_the_mean_size": 46.2, "mean_absolute_difference_in_changes_between_members_as_percent_of_their_mean_size": null}, "ωB97M-V on a cluster against r²SCAN+rVV10": {"on_each_member's_sign": {"agree": 2, "disagree": 0}, "on_each_pair's_order": {"agree": 0, "disagree": 0, "too_close_to_tell": 1}, "mean_difference": 0.145, "mean_absolute_difference_as_percent_of_the_mean_size": 223.1, "mean_absolute_difference_in_changes_between_members_as_percent_of_their_mean_size": null}}}, {"quantity": "the largest rise on the whole way from the reactants to the products, any desorption included, in eV", "methods_and_checks": ["Plane-wave PAW DFT on slabs in the DFT code, with no zero-point terms. A learned potential proposed the structures, r²SCAN+rVV10 converged them, and any other method is a single point on those. This sort of step missed our check against measurements. Against 3 measured activation energies for an H atom to take hydrogen from silicon or diamond, with zero-point terms added and the lowest of our mechanisms for each, r²SCAN+rVV10 was off by 0.15 eV on average (131% of their mean size), and too low in each. Most of that error is diamond's, as silicon has almost no barrier. RPBE has no dispersion term, so can put a state that dispersion binds, as it does a large adsorbed molecule, far too high. The methods' agreement is therefore also counted without it. A value “on a cluster” is a hybrid's on the slab, corrected to the named method on a cluster that is cut from it, and so isn't independent of that hybrid's."], "members": [{"member": "at a surface Ge atom", "r²SCAN+rVV10": 0.24, "CCSD(T) on a cluster": 0.23, "HSE06-D3(BJ)": 0.28, "rev-vdW-DF2": 0.26, "RPBE": 0.13, "ωB97M-V on a cluster": 0.26}, {"member": "at a surface Sn atom next to Ge", "r²SCAN+rVV10": 0.29, "CCSD(T) on a cluster": 0.26, "HSE06-D3(BJ)": 0.3, "rev-vdW-DF2": 0.29, "RPBE": 0.1, "ωB97M-V on a cluster": 0.28}], "agreement": {"margin": 0.03, "all methods but CCSD(T) on a cluster and RPBE and ωB97M-V on a cluster": {"on_each_member's_sign": {"agree": 2, "disagree": 0}, "on_each_pair's_order": {"agree": 0, "disagree": 0, "too_close_to_tell": 1}}, "all methods": {"on_each_member's_sign": {"agree": 2, "disagree": 0}, "on_each_pair's_order": {"agree": 0, "disagree": 0, "too_close_to_tell": 1}}, "HSE06-D3(BJ) against r²SCAN+rVV10": {"on_each_member's_sign": {"agree": 2, "disagree": 0}, "on_each_pair's_order": {"agree": 0, "disagree": 0, "too_close_to_tell": 1}, "mean_difference": 0.025, "mean_absolute_difference_as_percent_of_the_mean_size": 9.4, "mean_absolute_difference_in_changes_between_members_as_percent_of_their_mean_size": 60.0}, "rev-vdW-DF2 against r²SCAN+rVV10": {"on_each_member's_sign": {"agree": 2, "disagree": 0}, "on_each_pair's_order": {"agree": 0, "disagree": 0, "too_close_to_tell": 1}, "mean_difference": 0.01, "mean_absolute_difference_as_percent_of_the_mean_size": 3.8, "mean_absolute_difference_in_changes_between_members_as_percent_of_their_mean_size": 40.0}, "CCSD(T) on a cluster against r²SCAN+rVV10": {"on_each_member's_sign": {"agree": 2, "disagree": 0}, "on_each_pair's_order": {"agree": 0, "disagree": 0, "too_close_to_tell": 1}, "mean_difference": -0.02, "mean_absolute_difference_as_percent_of_the_mean_size": 7.5, "mean_absolute_difference_in_changes_between_members_as_percent_of_their_mean_size": 40.0}, "RPBE against r²SCAN+rVV10": {"on_each_member's_sign": {"agree": 2, "disagree": 0}, "on_each_pair's_order": {"agree": 0, "disagree": 0, "too_close_to_tell": 1}, "mean_difference": -0.15, "mean_absolute_difference_as_percent_of_the_mean_size": 56.6, "mean_absolute_difference_in_changes_between_members_as_percent_of_their_mean_size": 160.0}, "ωB97M-V on a cluster against r²SCAN+rVV10": {"on_each_member's_sign": {"agree": 2, "disagree": 0}, "on_each_pair's_order": {"agree": 0, "disagree": 0, "too_close_to_tell": 1}, "mean_difference": 0.005, "mean_absolute_difference_as_percent_of_the_mean_size": 5.7, "mean_absolute_difference_in_changes_between_members_as_percent_of_their_mean_size": 60.0}}}, {"quantity": "the saddle's energy from the gas, in eV", "methods_and_checks": ["Plane-wave PAW DFT on slabs in the DFT code, with no zero-point terms. A learned potential proposed the structures, r²SCAN+rVV10 converged them, and any other method is a single point on those. This sort of step missed our check against measurements. Against 3 measured activation energies for an H atom to take hydrogen from silicon or diamond, with zero-point terms added and the lowest of our mechanisms for each, r²SCAN+rVV10 was off by 0.15 eV on average (131% of their mean size), and too low in each. Most of that error is diamond's, as silicon has almost no barrier. RPBE has no dispersion term, so can put a state that dispersion binds, as it does a large adsorbed molecule, far too high. The methods' agreement is therefore also counted without it. A value “on a cluster” is a hybrid's on the slab, corrected to the named method on a cluster that is cut from it, and so isn't independent of that hybrid's."], "members": [{"member": "at a surface Ge atom", "r²SCAN+rVV10": 0.0, "CCSD(T) on a cluster": 0.21, "HSE06-D3(BJ)": 0.12, "rev-vdW-DF2": -0.05, "RPBE": 0.13, "ωB97M-V on a cluster": 0.25}, {"member": "at a surface Sn atom next to Ge", "r²SCAN+rVV10": -0.02, "CCSD(T) on a cluster": 0.13, "HSE06-D3(BJ)": 0.08, "rev-vdW-DF2": -0.06, "RPBE": 0.1, "ωB97M-V on a cluster": 0.18}], "agreement": {"margin": 0.03, "all methods but CCSD(T) on a cluster and RPBE and ωB97M-V on a cluster": {"on_each_member's_sign": {"agree": 0, "disagree": 2}, "on_each_pair's_order": {"agree": 0, "disagree": 0, "too_close_to_tell": 1}}, "all methods": {"on_each_member's_sign": {"agree": 0, "disagree": 2}, "on_each_pair's_order": {"agree": 0, "disagree": 0, "too_close_to_tell": 1}}, "HSE06-D3(BJ) against r²SCAN+rVV10": {"on_each_member's_sign": {"agree": 0, "disagree": 0, "too_close_to_tell": 2}, "on_each_pair's_order": {"agree": 0, "disagree": 0, "too_close_to_tell": 1}, "mean_difference": 0.11, "mean_absolute_difference_as_percent_of_the_mean_size": null, "mean_absolute_difference_in_changes_between_members_as_percent_of_their_mean_size": null}, "rev-vdW-DF2 against r²SCAN+rVV10": {"on_each_member's_sign": {"agree": 0, "disagree": 0, "too_close_to_tell": 2}, "on_each_pair's_order": {"agree": 0, "disagree": 0, "too_close_to_tell": 1}, "mean_difference": -0.045, "mean_absolute_difference_as_percent_of_the_mean_size": null, "mean_absolute_difference_in_changes_between_members_as_percent_of_their_mean_size": null}, "CCSD(T) on a cluster against r²SCAN+rVV10": {"on_each_member's_sign": {"agree": 0, "disagree": 0, "too_close_to_tell": 2}, "on_each_pair's_order": {"agree": 0, "disagree": 0, "too_close_to_tell": 1}, "mean_difference": 0.18, "mean_absolute_difference_as_percent_of_the_mean_size": null, "mean_absolute_difference_in_changes_between_members_as_percent_of_their_mean_size": null}, "RPBE against r²SCAN+rVV10": {"on_each_member's_sign": {"agree": 0, "disagree": 0, "too_close_to_tell": 2}, "on_each_pair's_order": {"agree": 0, "disagree": 0, "too_close_to_tell": 1}, "mean_difference": 0.125, "mean_absolute_difference_as_percent_of_the_mean_size": null, "mean_absolute_difference_in_changes_between_members_as_percent_of_their_mean_size": null}, "ωB97M-V on a cluster against r²SCAN+rVV10": {"on_each_member's_sign": {"agree": 0, "disagree": 0, "too_close_to_tell": 2}, "on_each_pair's_order": {"agree": 0, "disagree": 0, "too_close_to_tell": 1}, "mean_difference": 0.225, "mean_absolute_difference_as_percent_of_the_mean_size": null, "mean_absolute_difference_in_changes_between_members_as_percent_of_their_mean_size": null}}}, {"quantity": "the adsorption energy, in eV", "methods_and_checks": ["Plane-wave PAW DFT on slabs in the DFT code, with no zero-point terms. A learned potential proposed the structures, r²SCAN+rVV10 converged them, and any other method is a single point on those. This sort of step missed our check against measurements. Against 3 measured activation energies for an H atom to take hydrogen from silicon or diamond, with zero-point terms added and the lowest of our mechanisms for each, r²SCAN+rVV10 was off by 0.15 eV on average (131% of their mean size), and too low in each. Most of that error is diamond's, as silicon has almost no barrier. RPBE has no dispersion term, so can put a state that dispersion binds, as it does a large adsorbed molecule, far too high. The methods' agreement is therefore also counted without it. A value “on a cluster” is a hybrid's on the slab, corrected to the named method on a cluster that is cut from it, and so isn't independent of that hybrid's."], "members": [{"member": "at a surface Ge atom", "r²SCAN+rVV10": -0.07, "CCSD(T) on a cluster": -0.02, "HSE06-D3(BJ)": -0.02, "rev-vdW-DF2": -0.07, "RPBE": 0.08, "ωB97M-V on a cluster": 0.01}, {"member": "at a surface Sn atom next to Ge", "r²SCAN+rVV10": -0.07, "CCSD(T) on a cluster": -0.02, "HSE06-D3(BJ)": -0.03, "rev-vdW-DF2": -0.07, "RPBE": 0.07, "ωB97M-V on a cluster": 0.0}], "agreement": {"margin": 0.03, "all methods but CCSD(T) on a cluster and RPBE and ωB97M-V on a cluster": {"on_each_member's_sign": {"agree": 0, "disagree": 0, "too_close_to_tell": 2}, "on_each_pair's_order": {"agree": 0, "disagree": 0, "too_close_to_tell": 1}}, "all methods": {"on_each_member's_sign": {"agree": 0, "disagree": 2}, "on_each_pair's_order": {"agree": 0, "disagree": 0, "too_close_to_tell": 1}}, "HSE06-D3(BJ) against r²SCAN+rVV10": {"on_each_member's_sign": {"agree": 0, "disagree": 0, "too_close_to_tell": 2}, "on_each_pair's_order": {"agree": 0, "disagree": 0, "too_close_to_tell": 1}, "mean_difference": 0.045, "mean_absolute_difference_as_percent_of_the_mean_size": 64.3, "mean_absolute_difference_in_changes_between_members_as_percent_of_their_mean_size": null}, "rev-vdW-DF2 against r²SCAN+rVV10": {"on_each_member's_sign": {"agree": 2, "disagree": 0}, "on_each_pair's_order": {"agree": 0, "disagree": 0, "too_close_to_tell": 1}, "mean_difference": 0.0, "mean_absolute_difference_as_percent_of_the_mean_size": 0.0, "mean_absolute_difference_in_changes_between_members_as_percent_of_their_mean_size": null}, "CCSD(T) on a cluster against r²SCAN+rVV10": {"on_each_member's_sign": {"agree": 0, "disagree": 0, "too_close_to_tell": 2}, "on_each_pair's_order": {"agree": 0, "disagree": 0, "too_close_to_tell": 1}, "mean_difference": 0.05, "mean_absolute_difference_as_percent_of_the_mean_size": 71.4, "mean_absolute_difference_in_changes_between_members_as_percent_of_their_mean_size": null}, "RPBE against r²SCAN+rVV10": {"on_each_member's_sign": {"agree": 0, "disagree": 2}, "on_each_pair's_order": {"agree": 0, "disagree": 0, "too_close_to_tell": 1}, "mean_difference": 0.145, "mean_absolute_difference_as_percent_of_the_mean_size": 207.1, "mean_absolute_difference_in_changes_between_members_as_percent_of_their_mean_size": null}, "ωB97M-V on a cluster against r²SCAN+rVV10": {"on_each_member's_sign": {"agree": 0, "disagree": 0, "too_close_to_tell": 2}, "on_each_pair's_order": {"agree": 0, "disagree": 0, "too_close_to_tell": 1}, "mean_difference": 0.075, "mean_absolute_difference_as_percent_of_the_mean_size": 107.1, "mean_absolute_difference_in_changes_between_members_as_percent_of_their_mean_size": null}}}, {"quantity": "the reaction energy, in eV", "methods_and_checks": ["Plane-wave PAW DFT on slabs in the DFT code, with no zero-point terms. A learned potential proposed the structures, r²SCAN+rVV10 converged them, and any other method is a single point on those. This sort of step missed our check against measurements. Against 3 measured activation energies for an H atom to take hydrogen from silicon or diamond, with zero-point terms added and the lowest of our mechanisms for each, r²SCAN+rVV10 was off by 0.15 eV on average (131% of their mean size), and too low in each. Most of that error is diamond's, as silicon has almost no barrier. RPBE has no dispersion term, so can put a state that dispersion binds, as it does a large adsorbed molecule, far too high. The methods' agreement is therefore also counted without it. A value “on a cluster” is a hybrid's on the slab, corrected to the named method on a cluster that is cut from it, and so isn't independent of that hybrid's."], "members": [{"member": "at a surface Ge atom", "r²SCAN+rVV10": -0.93, "CCSD(T) on a cluster": -0.93, "HSE06-D3(BJ)": -0.86, "rev-vdW-DF2": -1.12, "RPBE": -1.28, "ωB97M-V on a cluster": -0.93}, {"member": "at a surface Sn atom next to Ge", "r²SCAN+rVV10": -1.13, "CCSD(T) on a cluster": -1.13, "HSE06-D3(BJ)": -1.07, "rev-vdW-DF2": -1.35, "RPBE": -1.47, "ωB97M-V on a cluster": -1.12}], "agreement": {"margin": 0.03, "all methods but CCSD(T) on a cluster and RPBE and ωB97M-V on a cluster": {"on_each_member's_sign": {"agree": 2, "disagree": 0}, "on_each_pair's_order": {"agree": 1, "disagree": 0}}, "all methods": {"on_each_member's_sign": {"agree": 2, "disagree": 0}, "on_each_pair's_order": {"agree": 1, "disagree": 0}}, "HSE06-D3(BJ) against r²SCAN+rVV10": {"on_each_member's_sign": {"agree": 2, "disagree": 0}, "on_each_pair's_order": {"agree": 1, "disagree": 0}, "mean_difference": 0.065, "mean_absolute_difference_as_percent_of_the_mean_size": 6.3, "mean_absolute_difference_in_changes_between_members_as_percent_of_their_mean_size": 5.0}, "rev-vdW-DF2 against r²SCAN+rVV10": {"on_each_member's_sign": {"agree": 2, "disagree": 0}, "on_each_pair's_order": {"agree": 1, "disagree": 0}, "mean_difference": -0.205, "mean_absolute_difference_as_percent_of_the_mean_size": 19.9, "mean_absolute_difference_in_changes_between_members_as_percent_of_their_mean_size": 15.0}, "CCSD(T) on a cluster against r²SCAN+rVV10": {"on_each_member's_sign": {"agree": 2, "disagree": 0}, "on_each_pair's_order": {"agree": 1, "disagree": 0}, "mean_difference": 0.0, "mean_absolute_difference_as_percent_of_the_mean_size": 0.0, "mean_absolute_difference_in_changes_between_members_as_percent_of_their_mean_size": 0.0}, "RPBE against r²SCAN+rVV10": {"on_each_member's_sign": {"agree": 2, "disagree": 0}, "on_each_pair's_order": {"agree": 1, "disagree": 0}, "mean_difference": -0.345, "mean_absolute_difference_as_percent_of_the_mean_size": 33.5, "mean_absolute_difference_in_changes_between_members_as_percent_of_their_mean_size": 5.0}, "ωB97M-V on a cluster against r²SCAN+rVV10": {"on_each_member's_sign": {"agree": 2, "disagree": 0}, "on_each_pair's_order": {"agree": 1, "disagree": 0}, "mean_difference": 0.005, "mean_absolute_difference_as_percent_of_the_mean_size": 0.5, "mean_absolute_difference_in_changes_between_members_as_percent_of_their_mean_size": 5.0}}}]}